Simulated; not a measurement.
{"formula": "BaMg4Si3", "space_group": "P4/mmm", "property": "Seebeck coefficient against doping and temperature", "of": {"carriers": "electrons"}, "method": {"name": "Boltzmann equation at a constant relaxation time, on HSE06's bands with spin–orbit coupling, as our own script fitted them to its levels and r²SCAN's", "program": "The DFT code and BoltzTraP2 26.3.1", "known_error": "In our tests on five undoped semimetals at 300 K, it had the wrong sign in two, and missed the measured coefficients by 8 to 79 μV/K, while it gave another, Fe₂VAl, a false gap of about 1 eV. In later tests with the DFT code on ScAs and WSi₂, whose bands overlap by over 1 eV, it had the right signs, and missed their small coefficients by up to 7 μV/K. Our only test on a doped crystal whose bands overlap by over 0.1 eV in r²SCAN was Cu₃SbSe₄, which is really a semiconductor, and there it missed measured coefficients by up to 370 μV/K. Our checks add no k-points between the lines that a note describes, so a value can occasionally be off by several times what they show, above all where many bands cross near an edge, as in a supercell."}, "notes": ["Each mass is that of one parabolic band with as many electrons and the same conductivity or Seebeck coefficient. Those are of the electrons alone, and count the undoped crystal's own among them.", "The values without an axis are for grains of all orientations side by side.", "While one sign of carrier conducts, the coefficient depends on how the relaxation time changes with energy, and not on its length. The second set of values has scattering in proportion to the density of states, which in doped crystals missed measurements by more, nearly always falling short, and sometimes had the wrong sign. Among undoped semimetals it had the measured sign in CoSi, NbP, NbAs, TaAs and ScAs, but on r²SCAN's bands not in Fe₂VAl.", "Doping only moves the Fermi level in the static crystal's bands, which is crude at 10²¹ per cm³. Phonon drag and polarons are left out, and whether the crystal can be so doped or so heated isn't calculated."], "caution": "Some of these results are doubtful; see the notes after them.", "values": {"net_doping_per_cm3": [1e+18, 1e+19, 1e+20, 1e+21], "seebeck_coefficient_microvolt_per_K": {"300 K": [30, 29, 15, -18], "600 K": [43, 41, 21, -36], "900 K": [44, 42, 23, -53]}, "seebeck_coefficient_with_scattering_by_density_of_states_microvolt_per_K": {"300 K": [-28, -30, -54, -3], "600 K": [-57, -57, -60, -5], "900 K": [-58, -58, -57, -9]}, "seebeck_coefficient_by_axis_microvolt_per_K": {"a": {"300 K": [21, 20, 6, -17], "600 K": [32, 30, 11, -34], "900 K": [34, 32, 14, -50]}, "c": {"300 K": [78, 78, 76, null], "600 K": [102, 101, null, null], "900 K": [98, 97, 76, null]}}, "conductivity_over_relaxation_time_1e18_per_ohm_m_s": {"300 K": [27, 27, 25, 74], "600 K": [31, 31, 29, 73], "900 K": [37, 37, 36, 73]}, "conductivity_over_relaxation_time_by_axis_1e18_per_ohm_m_s": {"a": {"300 K": [34, 34, 32, 93], "600 K": [39, 39, 38, 93], "900 K": [47, 47, 46, 93]}, "c": {"300 K": [13, 13, 9.5, null], "600 K": [15, 15, 12, 34], "900 K": [17, 17, 16, 34]}}, "undoped_seebeck_coefficient_microvolt_per_K": {"300 K": 30, "600 K": 43, "900 K": 44}, "undoped_seebeck_coefficient_with_scattering_by_density_of_states_microvolt_per_K": {"300 K": -27, "600 K": -57, "900 K": -58}, "undoped_seebeck_coefficient_by_axis_microvolt_per_K": {"a": {"300 K": 21, "600 K": 32, "900 K": 34}, "c": {"300 K": 78, "600 K": 102, "900 K": 99}}, "undoped_conductivity_over_relaxation_time_1e18_per_ohm_m_s": {"300 K": 27, "600 K": 31, "900 K": 37}, "undoped_conductivity_over_relaxation_time_by_axis_1e18_per_ohm_m_s": {"a": {"300 K": 34, "600 K": 39, "900 K": 47}, "c": {"300 K": 13, "600 K": 15, "900 K": 17}}, "undoped_carriers_of_each_sign_per_cm3": {"300 K": 1.4e+20, "600 K": 1.7e+20, "900 K": 2.3e+20}, "fermi_level_above_the_conduction_band_bottom_eV": {"300 K": [0.27, 0.27, 0.3, 0.72], "600 K": [0.28, 0.29, 0.32, 0.72], "900 K": [0.31, 0.32, 0.34, 0.7]}, "conductivity_mass_in_electron_masses": {"300 K": [0.27, 0.27, 0.28, 0.38], "600 K": [0.29, 0.29, 0.29, 0.38], "900 K": [0.31, 0.31, 0.31, 0.39]}, "seebeck_mass_in_electron_masses": {"300 K": [0.45, 0.45, 0.46, 0.6], "600 K": [0.44, 0.44, 0.44, 0.61], "900 K": [0.45, 0.45, 0.45, 0.61]}, "highest_power_factor_over_relaxation_time_1e10_W_per_m_K2_s": {"300 K": 2.4, "600 K": 9.6, "900 K": 21}, "doping_at_that_power_factor_per_cm3": {"300 K": 1e+21, "600 K": 1e+21, "900 K": 1e+21}, "seebeck_coefficient_at_that_power_factor_microvolt_per_K": {"300 K": -18, "600 K": -36, "900 K": -53}, "overlap_of_these_bands_eV": 0.33}, "structure": {"cell": {"a": 4.608, "c": 8.595}, "sites": [["Ba", "1a", 0, 0, 0], ["Mg", "4i", 0, 0.5, 0.3175], ["Si", "1b", 0, 0, 0.5], ["Si", "2h", 0.5, 0.5, 0.1425]], "relaxed_in": "r²SCAN", "starting_structure": "a measured one from the Crystallography Open Database"}, "ground_state": {"method": "r²SCAN", "program": "dft", "energy_above_hull_meV_per_atom": 0, "magnetic_order": "none"}, "notes_on_the_results": {"notes": ["The bands are r²SCAN's, corrected by a fit to HSE06's own levels at 54 k-points. Near the edges the fit misses a point that is left out of it by about 12 meV, on average.", "The bands have an overlap of 0.33 eV, against an overlap of 0.38 eV in r²SCAN with spin–orbit coupling. A narrow gap or an overlap can change much with the method, and these results with it.", "Within 0.3 eV of their bottom, the conduction bands have minima at Γ (one valley) and at A (one valley, 0.22 eV higher). Valleys with a barrier of under 15 meV between them count as one. Where two bands cross, the interpolation can make the crossing look like a valley.", "The sums count the calculated bands' states within 1.2 eV of the band edges, with BoltzTraP2's limit on the Fermi function's argument (fd._FD_XMAX) set to 60. For the second set, our script finds the mean squared velocity at each energy in bins of 0.005 meV, on up to eight randomly shifted k-meshes.", "BoltzTraP2 interpolated the bands from 1,718 k-points that symmetry leaves distinct, and misses further points near the edges by about 2 meV. The crystal's lattice planes lie up to 8.6 Å apart, so each k-point near a band edge was put on a line of 12 across the zone, at right angles to those planes. As a check, the sums were repeated with lines of half as many, and with a Fourier series that is smoother from one line to the next, and on a coarser mesh of the interpolated bands, each time with other random shifts. That changes the given tables of Seebeck coefficients and conductivities by 5% or less, with a coefficient's size taken as at least 86 μV/K and at most 500. Any that it changes by over 5%, or doesn't give, is null, as is an axis's coefficient wherever its conductivity is. So is any mass or power factor that rests on one, or itself changes by over 10%, or whose best doping isn't settled.", "If the real crystal has a gap, even HSE06 may leave it too narrow or closed, since the structure was relaxed without one, which can move the bonds that set it.", "The undoped crystal's own electrons and holes change the coefficient by 10 μV/K or more up to 10²⁰ per cm³ at 300 K, up to 10²⁰ at 600 K and up to 10²⁰ at 900 K, and the second set's often at heavier doping and lower temperature too. Those values, of which some even have their sign reversed, hang on the overlap, and on giving electrons and holes the same relaxation time.", "The undoped values hang on the overlap, and the coefficient above all on the assumption that electrons and holes have the same relaxation time. At 300, 600 and 900 K the two sets disagree even in its sign, so the bands alone don't settle it.", "The highest power factor is sought among the dopings of 10¹⁷ to 10²¹ per cm³ that give the coefficient the carriers' own sign, and leave the Fermi level within 0.5 eV of the overlap. At 300, 600 and 900 K it is still rising at one of those limits. At 300, 600 and 900 K its coefficient is under 100 μV/K in size, so the carriers' own conduction of heat would leave a poor thermoelectric."]}, "run_times": {"this_property": ["r²SCAN+SOC single point with band energies, 15 runs (8 atoms, 294 k-points): from 9 s (bands at 17 k-points) to 43 s (bands at 180 k-points) on 16 vCPUs, summing to 5.9 min.", "Gaussian-process model of a hybrid's correction to the bands, 4 runs: 1 to 2 s each on 4 vCPUs, summing to 7 s.", "HSE06+SOC single point with band energies, 3 runs (8 atoms, 75 k-points, light settings): from 4.9 min (bands at 12 k-points) to 7.2 min (bands at 18 k-points) on 16 vCPUs (AMD EPYC), summing to 17 min.", "BoltzTraP2, band interpolation and Boltzmann transport, 4 runs (8 atoms, 8 bands): from 27 s to 62 s (both of those: 1,718 irreducible k-points) on 4 vCPUs (AMD EPYC), summing to 3.0 min.", "BoltzTraP2, band interpolation and search for valleys (8 atoms, 8 bands, 641 irreducible k-points): 16 s on 4 vCPUs (AMD EPYC).", "Together these used 6.4 vCPU-hours."]}}